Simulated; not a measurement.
{"formula": "La5Cu5O13", "space_group": "P4/m", "property": "lattice thermal conductivity", "of": {"temperature_K": 300}, "method": {"name": "harmonic phonons by finite displacements in r²SCAN", "program": "Our DFT code for the forces and phonopy 4.13 for the interpolation, with our own scripts for the force constants and sums", "known_error": "In our tests of r²SCAN, 11 of 136 crystals with a measured structure had an imaginary mode, and in 7 crystals whose lowest mode was at 20i to 73i cm⁻¹, VASP's lay within 9 cm⁻¹ of it."}, "notes": ["The electrons are smeared by 0.15 eV, which weakens any anomaly that comes from the Fermi surface.", "The k-points can move a metal's low modes far: in our tests a denser mesh raised one by half in one metal, and made a large imaginary one real in another.", "The spectrum is that of this magnetic state, and weak moments that the real metal lacks could hide an instability.", "The remaining notes are on the crystal's structure and ground state.", "Without a U, r²SCAN can turn an insulating oxide or halide with moments into a metal.", "r²SCAN can give a metal moments that are too large, or that the real one lacks, and can choose the wrong order."], "caution": "Some of these results are doubtful; see the notes after them.", "structure": {"cell": {"a": 8.507, "c": 3.868}, "sites": [["La", "1a", 0, 0, 0], ["La", "4j", 0.2219, 0.3661, 0], ["Cu", "1d", 0.5, 0.5, 0.5], ["Cu", "4k", 0.0793, 0.6692, 0.5], ["O", "1c", 0.5, 0.5, 0], ["O", "4j", 0.0778, 0.6733, 0], ["O", "4k", 0.1055, 0.2085, 0.5], ["O", "4k", 0.2674, 0.5493, 0.5]], "relaxed_in": "r²SCAN", "starting_structure": "a calculated one from the Materials Project"}, "values": {"conductivity_W_per_m_K": null}, "ground_state": {"method": "r²SCAN", "program": "our DFT code", "energy_above_hull_meV_per_atom": 18, "magnetic_order": "antiferromagnetic"}, "notes_on_the_results": {"notes": ["No conductivity was calculated, since the Boltzmann equation needs every phonon to be real.", "The imaginary modes weren't calculated again with more k-points, although too few can make one where the bands are steep.", "There are imaginary modes at 6 of the 6 wavevectors that were calculated. The lowest calculated mode is 85i cm⁻¹ at R. It has 86% of its kinetic energy on O and 13% on La. O moves furthest. So in r²SCAN the crystal would distort at 0 K, but that functional can invent such a mode in a magnetic metal. In our test it gave a stable ferromagnet (hcp Co) a mode of about 250i cm⁻¹ in two codes, where PBEsol has a real one at 266 cm⁻¹.", "The remaining notes are on the crystal's structure and ground state.", "The crystal's relaxation began in space group P2/m with 23 atoms in the primitive cell, and ended within 0.03 Å of the higher symmetry of space group P4/m."]}, "run_times": {"this_property": ["Our DFT code, r²SCAN single point, 102 runs (spin-polarised): from 37 s (46 atoms, 96 k-points) to 5.6 min (92 atoms, 48 k-points) on 16 vCPUs, summing to 5.7 h.", "phonopy, phonon spectrum and thermal properties from given force constants (23 atoms): 2 s on 4 vCPUs (AMD EPYC).", "phonopy, phonon density of states from given force constants (23 atoms): 1 s on 4 vCPUs (AMD EPYC).", "Together these used 92 vCPU-hours."]}}